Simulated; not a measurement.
{"fragment": "SiH", "formula": "SiH", "face": "TaSi₂(10-12)", "about": "Part of a network of reactions for the thermal atomic layer deposition of TaSi2 on itself. The slab was cut from the crystal at rev-vdW-DF2's lattice (a = 4.800, c = 6.586 Å), and is 7.6 Å thick, with its lowest 52% of atoms held and Si outermost. In rev-vdW-DF2 it had the lowest surface energy of 24 endings of 6 low-index faces that aren't polar, each in its smallest cell, at chemical potentials midway between those of the film's equilibria with its two neighbouring solids. In rev-vdW-DF2's tests of this slab with Cl, CO and an adatom, a finer k-mesh than the energies' moved an energy of adsorption by up to 0.009 eV (0.6%), a wider cell (where the site was the same) by 0.01 eV (0.7%), and more held layers by 0.06 eV (3.8%), where the percentages are of those energies' mean size.", "method": "Plane-wave PAW DFT. rev-vdW-DF2 made the structures and vibrations, from starts that learned potentials proposed, and r²SCAN+rVV10, optB88-vdW and RPBE are single points on those structures. optB88-vdW is close kin to rev-vdW-DF2, so their agreement shows little, and RPBE has no dispersion, so it binds large fragments too weakly. A star marks what is adsorbed. Each fragment is alone in its cell on a clean face, where a film that grows is crowded and rough. Energies are electronic, with no zero-point energy unless they say so. The slab is Ta27Si60, with its lowest 45 atoms held, in a cell of 1.53 nm² by 22.5 Å, with a dipole correction. Its k-mesh is 2×2 shifted for structures and 3×3 shifted for energies, which are extrapolated from a Gaussian smearing of 0.2 eV. Each energy had a search for lower electronic states. rev-vdW-DF2's also tested for a magnet, and the other methods have spin only where it found one. Free molecules and solids were relaxed in rev-vdW-DF2 too, in cells and meshes of their own, and each method has one cutoff for them and the slab. Atoms count as bonded within 1.22 times the sum of their covalent radii plus 0.1 Å, and hollows of different stacking aren't told apart. Wavenumbers are with the slab held still, so by the reduced mass the stretch of a bond to one of its atoms is too low, by up to about half where that atom is much the lighter.", "search": "The learned potential PET-MAD relaxed 32 starts, which were made by docking it at random sites. It then tried 16 changes to the lowest. Another learned potential relaxed 48 more starts. DFT relaxed 5 of the proposed structures.", "known_errors": ["Against 9 binding energies of H, O and small molecules on Ru, Rh and Ir, derived from measurements, the mean absolute error was 0.33 eV (29% of the mean size) in rev-vdW-DF2, 0.49 (43%) in r²SCAN+rVV10, 0.33 (29%) in optB88-vdW and 0.29 (25%) in RPBE. In rev-vdW-DF2, all of them were too strong. RPBE's error is mostly that of NH₃ and two alkanes, which it binds too weakly or not at all. In rev-vdW-DF2, 7 differences between them of over 0.2 eV (0.61 on average) were 25% off, and 100% had the right sign. So rev-vdW-DF2 missed our pass mark (0.2 eV and 25%, with differences under 50% off and 85% right in sign). Trends between faces are barely tested. No measured case had a halogen, a precursor or a large ligand, or was on Mo or a compound.", "A random 75 early fragments were searched again, about three times as hard and from another seed. In rev-vdW-DF2 that found a state over 0.1 eV lower (3% of a mean formation energy) in 6 of them, by at most 0.8 eV. The larger ones among them had had about 50 to 65 starts on PET-MAD, where later ones have 112."], "formation_energy_eV": {"reaction": "SiH4(g) → SiH* + 1.5 H2(g)", "rev-vdW-DF2": -0.72, "r²SCAN+rVV10": -0.73, "optB88-vdW": -0.55, "RPBE": -0.39, "range": "0.34 eV, 57% of their mean size (0.18 eV without RPBE)", "signs": "agree"}, "in_rev-vdW-DF2": {"bonded": "Si to 2 Si and 2 Ta", "bonds_to_the_slab_Å": {"Si1–Si(s)": [2.43, 2.45], "Si1–Ta(s)": [2.68, 2.69]}, "own_bonds_Å": {"Si1–H2": 1.5}, "bader_charge_e": -0.21, "bader_charges_e": {"Si1": 0.41, "H2": -0.62}, "work_function_eV": {"clean": 4.94, "with_it": 4.89}, "d_band_centre_of_the_bonded_atoms_when_clean_eV": 0.59, "largest_move_of_a_slab_atom_Å": 0.13, "wavenumbers_cm-1": "175 224 287 497 555 2104", "poses_and_their_eV_above_it_on_the_structures_mesh": [["Si to 2 Si and 2 Ta", 0.0], ["Si to 2 Si and 2 Ta", 0.06], ["Si to 3 Si and 2 Ta", 0.06], ["Si to 3 Si and 1 Ta", 0.2]], "structure_Å": "Si1 0.00 0.00 0.43; H2 -0.32 -0.06 1.90; Ta(s) -1.71 -0.47 -1.58; Ta(s) 1.30 -1.65 -1.23; Si(s) -0.82 2.03 -0.61; Si(s) 2.14 0.84 -0.40"}, "run_times": ["a search for a fragment's poses with the learned potential PET-MAD (89 atoms): 113 s on 16 vCPUs (AMD EPYC).", "relaxations with a learned potential, and not DFT (89 atoms): 7 s on one shared H100.", "rev-vdW-DF2 relaxation of a slab, 6 runs (87 to 89 atoms): 36 to 151 s each on 16 vCPUs (AMD EPYC).", "rev-vdW-DF2 single point on a slab, with a search for lower electronic states, 3 runs (87 to 89 atoms): 24 to 343 s each on 16 vCPUs (AMD EPYC).", "r²SCAN+rVV10 single point on a slab, with a search for lower electronic states, 2 runs (87 to 89 atoms): 109 to 195 s each on 16 vCPUs (AMD EPYC).", "optB88-vdW single point on a slab, with a search for lower electronic states, 2 runs (87 to 89 atoms): 45 to 79 s each on 16 vCPUs (AMD EPYC).", "RPBE single point on a slab, with a search for lower electronic states, 2 runs (87 to 89 atoms): 39 to 67 s each on 16 vCPUs (AMD EPYC).", "rev-vdW-DF2 force constants of an adsorbate by finite differences in the DFT code (89 atoms): 242 s on 16 vCPUs (AMD EPYC)."]}